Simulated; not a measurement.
{"formula": "Sr5Sb2O2", "space_group": "Ima2", "property": "effective masses", "method": {"name": "r²SCAN+rVV10 without spin–orbit coupling or phonons, as the bare bands' conductivity masses, averaged over each edge's carriers at 300 K", "program": "The DFT code and BoltzTraP2 26.3.1", "known_error": "In our tests against HSE06 with spin–orbit coupling, r²SCAN's mean masses were 8% off for the electrons of 12 semiconductors and 13% off for the holes of nine, which were mostly too light."}, "notes": ["A carrier's mass is the harmonic mean over directions.", "The distance to the next band is the least at one k-point, among the states within 0.1 eV of the edge.", "Spin–orbit coupling on its heavy atoms can change the masses markedly.", "Coordinates of k are in the reciprocal axes of the conventional cell.", "The remaining notes are on the crystal's structure and ground state.", "The gap in r²SCAN+rVV10 is typically 20 to 30% too narrow, by our tests.", "With spin–orbit coupling a gap in r²SCAN+rVV10 is usually too narrow, so it needn't be nearer the real one than the gap without."], "structure": {"cell": {"a": 21.014, "b": 7.111, "c": 7.031}, "sites": [["Sr", "4b", 0.25, 0.1308, 0], ["Sr", "8c", 0.0033, 0.2488, 0.1218], ["Sr", "8c", 0.142, 0.526, 0.8827], ["Sb", "8c", 0.1112, 0.5038, 0.3676], ["O", "4a", 0, 0, 0.3727], ["O", "4b", 0.25, 0.0749, 0.3373]], "relaxed_in": "r²SCAN+rVV10", "starting_structure": "a calculated one from the Alexandria database"}, "values": {"electron_mass_mₑ": 0.44, "electron_masses_by_direction_mₑ": {"along c": 0.36, "along b": 0.42, "along a": 0.61}, "electron_density_of_states_mass_mₑ": 0.81, "effective_density_of_conduction_states_at_300_K_per_cm3": 1.8e+19, "conduction_bottom_at": "Γ", "distance_to_the_next_conduction_band_eV": 0.0, "hole_mass_mₑ": 0.54, "hole_masses_by_direction_mₑ": {"along c": 0.38, "along b": 0.39, "along a": 2.8}, "hole_density_of_states_mass_mₑ": 1.1, "effective_density_of_valence_states_at_300_K_per_cm3": 3.1e+19, "valence_top_at": "zone-boundary point k = (1, 0, 0)", "distance_to_the_next_valence_band_eV": 0.02}, "ground_state": {"method": "r²SCAN+rVV10", "program": "dft", "energy_above_hull_meV_per_atom": 69, "magnetic_order": "none"}, "run_times": {"this_property": ["r²SCAN+rVV10 single point with band energies, 6 runs (18 atoms, 24 k-points): from 26 s (bands at 26 k-points) to 77 s (bands at 320 k-points) on 16 vCPUs (AMD EPYC), summing to 5.5 min.", "r²SCAN+rVV10 single point with band energies (18 atoms, 24 k-points, bands at 1 k-point): 32 s on 4 vCPUs (AMD EPYC).", "BoltzTraP2, band interpolation and Boltzmann transport (18 atoms, 6 bands, 599 irreducible k-points): 15 s on 4 vCPUs (AMD EPYC).", "Together these used 92 vCPU-minutes."]}}